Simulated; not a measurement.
{"formula": "Ti5Ga2As2", "space_group": "Cmce", "property": "electric field gradients and quadrupole couplings", "method": {"name": "r²SCAN", "program": "dft", "known_error": "In our tests on 74 crystals, none a known magnet or with a U, 83 quadrupole couplings lay typically 10% from the measured ones, but small ones can be far off, and in four salts with nearly degenerate d orbitals Fe's Mössbauer splittings were mostly 1.6 to 3 times too large."}, "notes": ["The gradients are for atoms at rest. Vzz is the tensor's principal value of largest size. A coupling is the size of eQVzz/h, for the isotope's tabulated quadrupole moment Q (Stone, IAEA, INDC(NDS)-0833, 2021). A site's number counts its element's sites in the structure's order.", "The gradients are those of the magnetic state, whose order, uneven filling of the orbitals or slight distortion can give a site a gradient or an asymmetry that the structure's symmetry forbids. Where it makes a site's atoms differ, the largest is given. An NQR line leaves out the hyperfine field of that order, which would split it."], "caution": "Some of these results are doubtful; see the notes after them.", "structure": {"cell": {"a": 12.805, "b": 6.817, "c": 6.752}, "sites": [["Ti", "4a", 0, 0, 0], ["Ti", "16g", 0.1381, 0.1674, 0.3322], ["Ga", "8f", 0, 0.1319, 0.6298], ["As", "8d", 0.2022, 0, 0]], "relaxed_in": "r²SCAN", "starting_structure": "a guess, made by putting other elements into a known structure and scaling its cell"}, "values": {"sites": {"Ti1": {"Vzz_1e21_V_per_m2": 2.61, "asymmetry": 0.48, "isotope": "49Ti", "quadrupole_coupling_size_MHz": 15.6, "highest_NQR_line_MHz": 3.25}, "Ti2": {"Vzz_1e21_V_per_m2": -2.19, "asymmetry": 0.63, "isotope": "49Ti", "quadrupole_coupling_size_MHz": 13.1, "highest_NQR_line_MHz": 2.69}, "Ga": {"Vzz_1e21_V_per_m2": 2.74, "asymmetry": 0.35, "isotope": "69Ga", "quadrupole_coupling_size_MHz": 11.3, "highest_NQR_line_MHz": 5.77}, "As": {"Vzz_1e21_V_per_m2": 4.11, "asymmetry": 0.68, "Vzz_axis": "at 90° to its shortest bond (to Ti)", "isotope": "75As", "quadrupole_coupling_size_MHz": 30.9, "highest_NQR_line_MHz": 16.6}}}, "ground_state": {"method": "r²SCAN", "program": "dft", "energy_above_hull_meV_per_atom": 8, "magnetic_order": "antiferromagnetic", "kind_of_order_is_decided_in_this_method": false}, "notes_on_the_results": {"notes": ["By Löwdin's projections, As's p orbital along the axis of Vzz holds 1.29 electrons, and the two across it 1.32 each on average. These counts move charge from anions to cations, so they compare only between sites with like neighbours, and to about 0.03 electron. In our tests an imbalance of under 0.2 electron followed the gradient poorly.", "At Ti1, Ti2 and Ga, a coarser mesh of k-points may change the gradient by up to a quarter, or by 0.04 × 10²¹ V/m² where it is small.", "The remaining notes are on the crystal's structure and ground state.", "The magnetic order is undecided, since the lowest states are too close to rank with confidence. DFT often gives a metal weak moments that the real one lacks, so this one's may not be real."]}, "run_times": {"this_property": ["r²SCAN single point with electric field gradients, 2 runs (18 atoms, spin-polarised): 2.2 min (672 k-points) and 4.0 min (336 k-points) on 16 vCPUs.", "r²SCAN single point (18 atoms, 336 k-points, spin-polarised): 2.4 min on 16 vCPUs (Intel Xeon).", "Together these used 2.3 vCPU-hours."]}}